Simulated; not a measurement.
{"material": "amorphous SiO₂/largely crystalline HfO₂ with an oxide layer of 75% Sr and 25% Al", "family": "dipole layers between amorphous silica and largely crystalline hafnia", "design": {"dopant": "Al", "codopant": "Sr", "share": 75}, "added_cations_1e14_per_cm2": {"Al": 1.81, "Sr": 5.44}, "method": "Learned potentials made this structure. NEP89 quenched the two films, and PET-MAD relaxed them, and then, with every mass set to 25 u, melted the middle of the stack at 5000 K, held it at 3200 K for 4.5 ps, cooled it to 1400 K in 9 ps and then to 100 K, and relaxed it. r²SCAN at 500 eV (PAW, Γ point, dipole correction) then relaxed it for up to 12 steps, towards 0.12 eV/Å. Atoms tagged 0 stayed where the potentials put them, and those tagged 2 moved as one body. The undoped stacks' and crystalline oxides' values were calculated beforehand in the DFT code, with the same PAW files. A threshold shift is the vacuum step of a blank, which is the same stack with a layer of HfO₂, less this stack's.", "check_against_measurements": "This method missed its check: for six elements, differences between mean shifts were 0.32 V off, where 0.25 was allowed and predicting no change gives 0.44. That supports a large change's direction, and not its size. The other quantities are unchecked. Measured with Al alone, in other stacks: +40 mV for each 10¹⁴/cm² (Suarez-Segovia et al., IEEE Electron Device Letters), and +0.12 V for 0.56 nm of its oxide (Zheng et al., IEEE Transactions on Electron Devices, 2022). Measured with Sr alone, in other stacks: the most negative of five caps of unknown dose (Kirsch et al., Applied Physics Letters, 2008), whose shifts were 0.25 to 0.6 V in size (Sivasubramani et al., VLSI Symposium 2007).", "limits": "There is no silicon channel, gate metal or fixed charge, and the layer was put at the interface by hand. The potentials have no explicit long-range electrostatics. PET-MAD's energies favour large dipoles more than r²SCAN's do, so it probably exaggerates differences between layers. The slab's free faces can set its gap. The melt's height is fixed by an assumed volume for each oxide, which the added thickness mostly repeats.", "note": "This is one small glass. Its step scatters from glass to glass by 0.6 to 1.2 V, depending on the layer, so only the mean of many is a prediction. A state's shares are as the DFT code divides it among the atoms, and another division would give other shares.", "zero_of_the_shifts": "The blank only adds HfO₂ to HfO₂, which should shift nothing, yet its vacuum step lies 0.26 ± 0.05 V from that of the stack with no layer, for an unknown cause. So the zero of these shifts is unsure by about that much, and those from the blank were mostly more negative than the measured ones.", "threshold_shift_of_all_cells_V": {"mean": -0.864, "standard_error": 0.083, "cells": 128, "mean_from_the_stack_with_no_layer": -0.599}, "r2SCAN": {"vacuum_step_hafnia_less_silica_eV": -0.106, "slab_gap_eV": 3.808, "highest_filled_state_shares": {"O": 0.95, "Si": 0.0, "Hf": 0.05, "Sr": 0.0, "Al": 0.0}, "lowest_empty_state_shares": {"O": 0.49, "Si": 0.04, "Hf": 0.02, "Sr": 0.44, "Al": 0.01}, "threshold_shift_V": -1.282, "largest_force_left_eV_per_angstrom": 0.091, "dopants": {"Al": {"effective_coordination_number": 3.96, "oxygen_bond_angstrom": 1.772, "share_of_its_oxygens_on_Si": 0.25, "share_of_its_oxygens_on_Hf": 0.75}, "Sr": {"effective_coordination_number": 5.25, "oxygen_bond_angstrom": 2.503, "share_of_its_oxygens_on_Si": 0.46, "share_of_its_oxygens_on_Hf": 0.54}}, "Si_O_Si_bridges": 45, "oxygens_on_one_Si": 6, "O_O_bonds": 0}, "structure_from_the_learned_potentials": {"cell_angstrom": [10.5, 10.5, 28.0], "elements": "O O O Si O O Si Si O O O O O O Si O O Si Si O O O Si O O Si Si Si Si O O O Si Si O O O O O O O O O Si O Si O O O O O O Si Si Si O Si O Si O Si O O Si O Si Si O O O O O O O Hf O O O Hf O O O Hf O O O O Hf Hf Hf O Hf Hf Hf O Hf Hf O Hf O Hf Hf O O O Hf Hf O O O O O Hf O O O Hf O O O Hf Hf O Hf O Hf Hf O O O O O O O O O Hf O O O O O O O Sr O O Al Sr O O O Sr Al O Sr O O Sr O Sr", "tags": "00101011101100111000011000001111010101111000110011001100011111110000110021212221121112122211212111211121221221111212221222212111111222112222121211111111111111111", "positions_angstrom": [[1.993, 1.491, 8.644], [4.124, 2.274, 7.247], [9.686, 7.828, 11.935], [9.264, 4.665, 5.723], [8.565, 8.942, 9.744], [5.684, 2.677, 5.216], [4.646, 10.228, 9.316], [3.986, 4.284, 10.806], [8.278, 0.955, 10.076], [8.797, 4.752, 7.277], [0.135, 5.058, 12.252], [0.965, 5.835, 9.653], [2.145, 7.383, 7.707], [10.11, 0.345, 8.399], [6.528, 5.747, 10.069], [1.619, 7.109, 11.876], [3.536, 3.654, 9.406], [0.971, 0.713, 7.637], [4.201, 2.12, 5.641], [4.209, 0.537, 5.279], [8.827, 8.846, 5.732], [4.687, 3.159, 11.744], [8.697, 10.373, 8.97], [0.707, 1.694, 6.354], [6.186, 9.282, 5.712], [2.077, 8.446, 6.474], [9.853, 7.606, 6.042], [4.667, 9.713, 6.1], [4.743, 1.569, 11.556], [7.118, 8.201, 11.756], [7.778, 5.816, 11.147], [6.646, 4.672, 8.886], [0.854, 7.152, 8.672], [9.081, 2.253, 10.703], [7.365, 2.613, 7.346], [5.077, 5.487, 10.75], [4.688, 10.034, 7.688], [3.448, 9.542, 10.218], [1.344, 9.644, 11.93], [0.706, 8.381, 9.737], [3.372, 0.89, 12.129], [10.065, 7.369, 7.669], [2.804, 2.816, 5.068], [7.881, 3.848, 8.264], [4.777, 1.244, 9.95], [7.336, 1.702, 13.259], [1.689, 9.894, 7.079], [1.978, 3.761, 7.345], [0.063, 2.158, 11.18], [6.54, 7.201, 9.361], [3.549, 8.567, 5.799], [7.71, 10.076, 7.736], [2.996, 9.804, 11.799], [1.255, 5.589, 11.276], [2.926, 2.761, 8.214], [8.186, 3.61, 5.05], [1.425, 3.113, 5.96], [6.012, 9.649, 9.923], [8.232, 7.037, 12.157], [8.051, 0.439, 14.065], [7.065, 8.507, 10.138], [8.242, 2.467, 12.157], [6.007, 1.03, 12.485], [0.638, 8.309, 11.336], [9.304, 6.249, 5.306], [7.235, 2.443, 5.724], [7.643, 9.903, 6.125], [7.726, 0.898, 5.434], [8.744, 3.386, 9.557], [2.659, 4.799, 11.56], [0.268, 4.088, 5.389], [0.856, 7.983, 5.491], [8.17, 4.862, 22.898], [6.772, 8.331, 19.015], [1.626, 3.11, 22.522], [9.282, 8.441, 19.11], [8.168, 1.363, 22.894], [0.154, 10.111, 21.137], [9.54, 8.36, 21.423], [3.977, 1.311, 19.322], [0.028, 1.236, 15.33], [0.152, 3.112, 21.135], [5.244, 8.329, 17.533], [9.013, 10.378, 17.08], [9.277, 4.868, 19.23], [2.877, 10.118, 20.939], [3.996, 8.328, 19.246], [1.626, 10.111, 22.524], [1.626, 6.609, 22.518], [6.877, 6.61, 22.526], [4.008, 3.105, 17.479], [2.558, 3.138, 18.831], [4.292, 8.362, 21.42], [2.502, 10.1, 18.875], [2.92, 8.363, 22.89], [7.834, 10.12, 18.767], [7.881, 6.596, 18.795], [4.764, 8.358, 15.548], [6.873, 3.11, 22.523], [1.462, 1.384, 19.022], [7.897, 3.092, 18.814], [0.019, 4.83, 17.342], [0.478, 1.362, 22.95], [6.459, 6.54, 17.218], [2.921, 4.86, 22.888], [9.54, 1.361, 21.423], [0.045, 1.474, 17.479], [5.729, 8.364, 22.95], [5.402, 3.11, 21.132], [3.841, 10.124, 17.395], [9.277, 1.357, 19.233], [1.164, 10.116, 17.234], [5.174, 1.256, 17.652], [2.879, 6.612, 20.934], [3.92, 6.489, 17.333], [5.405, 6.612, 21.136], [4.288, 1.36, 21.423], [0.479, 4.863, 22.948], [9.188, 3.15, 17.288], [8.128, 10.111, 20.939], [6.876, 10.111, 22.522], [9.538, 4.861, 21.423], [8.171, 8.361, 22.896], [5.201, 4.844, 17.68], [0.48, 8.358, 22.949], [2.564, 6.639, 18.811], [0.001, 8.353, 17.39], [6.368, 10.071, 17.27], [1.239, 6.75, 16.878], [1.476, 4.942, 18.879], [6.73, 1.384, 19.016], [8.127, 6.611, 20.94], [0.155, 6.61, 21.128], [5.728, 4.861, 22.947], [6.921, 2.88, 14.276], [10.227, 4.748, 15.334], [4.291, 4.86, 21.418], [5.726, 1.36, 22.949], [2.874, 3.106, 20.935], [2.919, 1.362, 22.898], [3.982, 4.887, 19.333], [8.124, 3.114, 20.938], [1.429, 8.314, 18.972], [5.407, 10.112, 21.13], [0.051, 6.769, 14.225], [6.742, 4.802, 19.022], [3.717, 9.004, 12.982], [9.354, 10.436, 15.287], [3.619, 6.435, 14.989], [8.107, 6.722, 13.698], [5.104, 4.654, 15.467], [6.467, 3.088, 17.055], [2.89, 10.369, 15.23], [5.597, 2.962, 15.432], [4.809, 1.416, 15.533], [7.746, 5.125, 15.431], [1.251, 3.114, 17.189], [10.073, 8.823, 15.324], [0.081, 2.964, 13.473], [9.172, 6.573, 17.215], [6.068, 9.255, 13.831]]}, "structure_after_r2SCAN": {"cell_angstrom": [10.5, 10.5, 28.0], "elements": "O O O Si O O Si Si O O O O O O Si O O Si Si O O O Si O O Si Si Si Si O O O Si Si O O O O O O O O O Si O Si O O O O O O Si Si Si O Si O Si O Si O O Si O Si Si O O O O O O O Hf O O O Hf O O O Hf O O O O Hf Hf Hf O Hf Hf Hf O Hf Hf O Hf O Hf Hf O O O Hf Hf O O O O O Hf O O O Hf O O O Hf Hf O Hf O Hf Hf O O O O O O O O O Hf O O O O O O O Sr O O Al Sr O O O Sr Al O Sr O O Sr O Sr", "tags": "00101011101100111000011000001111010101111000110011001100011111110000110021212221121112122211212111211121221221111212221222212111111222112222121211111111111111111", "positions_angstrom": [[1.993, 1.491, 8.644], [4.124, 2.274, 7.247], [9.563, 7.835, 11.931], [9.264, 4.665, 5.723], [8.479, 8.976, 9.78], [5.684, 2.677, 5.216], [4.567, 10.255, 9.276], [3.994, 4.324, 10.768], [8.213, 1.002, 9.99], [8.797, 4.752, 7.277], [0.173, 4.869, 12.131], [1.003, 5.818, 9.613], [2.145, 7.383, 7.707], [10.11, 0.345, 8.399], [6.512, 5.822, 9.959], [1.472, 7.073, 11.915], [3.5, 3.712, 9.38], [0.971, 0.713, 7.637], [4.201, 2.12, 5.641], [4.209, 0.537, 5.279], [8.827, 8.846, 5.732], [4.607, 3.152, 11.702], [8.687, 10.373, 8.968], [0.707, 1.694, 6.354], [6.186, 9.282, 5.712], [2.077, 8.446, 6.474], [9.853, 7.606, 6.042], [4.667, 9.713, 6.1], [4.633, 1.569, 11.428], [6.965, 8.224, 11.756], [7.782, 5.911, 10.984], [6.64, 4.717, 8.804], [0.854, 7.152, 8.672], [9.081, 2.243, 10.63], [7.365, 2.613, 7.346], [5.111, 5.491, 10.712], [4.688, 10.034, 7.688], [3.31, 9.567, 10.068], [1.23, 9.65, 11.89], [0.646, 8.341, 9.758], [3.267, 0.883, 11.995], [10.065, 7.369, 7.669], [2.804, 2.816, 5.068], [7.881, 3.848, 8.264], [4.635, 1.3, 9.816], [7.267, 1.573, 13.003], [1.689, 9.894, 7.079], [1.978, 3.761, 7.345], [0.061, 2.041, 11.061], [6.43, 7.293, 9.295], [3.549, 8.567, 5.799], [7.71, 10.076, 7.736], [2.88, 9.807, 11.646], [1.25, 5.56, 11.229], [2.926, 2.761, 8.214], [8.186, 3.61, 5.05], [1.425, 3.113, 5.96], [5.913, 9.72, 9.946], [8.093, 7.078, 12.107], [7.944, 0.262, 13.712], [6.955, 8.566, 10.151], [8.233, 2.464, 12.061], [5.948, 0.971, 12.187], [0.517, 8.289, 11.36], [9.304, 6.249, 5.306], [7.235, 2.443, 5.724], [7.643, 9.903, 6.125], [7.726, 0.898, 5.434], [8.755, 3.425, 9.542], [2.734, 4.939, 11.56], [0.268, 4.088, 5.389], [0.856, 7.983, 5.491], [7.658, 4.553, 22.464], [6.274, 8.042, 18.577], [1.114, 2.8, 22.088], [8.78, 8.159, 18.714], [7.656, 1.054, 22.46], [-0.357, 9.802, 20.703], [9.029, 8.051, 20.989], [3.497, 1.016, 18.876], [-0.134, 0.904, 14.998], [-0.359, 2.803, 20.701], [4.754, 8.0, 17.114], [8.596, 10.045, 16.616], [8.762, 4.568, 18.808], [2.366, 9.808, 20.505], [3.495, 8.007, 18.796], [1.115, 9.801, 22.09], [1.115, 6.3, 22.084], [6.366, 6.301, 22.092], [3.516, 2.772, 16.981], [2.109, 2.831, 18.407], [3.781, 8.053, 20.986], [2.048, 9.794, 18.47], [2.409, 8.053, 22.456], [7.361, 9.81, 18.316], [7.364, 6.292, 18.372], [4.376, 8.052, 15.162], [6.362, 2.801, 22.089], [0.987, 1.099, 18.662], [7.372, 2.774, 18.391], [-0.458, 4.527, 17.052], [-0.034, 1.052, 22.516], [5.963, 6.239, 16.789], [2.409, 4.551, 22.455], [9.029, 1.051, 20.989], [-0.405, 1.182, 17.155], [5.218, 8.055, 22.517], [4.891, 2.8, 20.698], [3.364, 9.832, 16.944], [8.768, 1.013, 18.811], [0.686, 9.822, 16.939], [4.703, 0.945, 17.215], [2.368, 6.303, 20.5], [3.405, 6.166, 16.803], [4.893, 6.303, 20.702], [3.776, 1.051, 20.989], [-0.032, 4.554, 22.514], [8.708, 2.815, 16.911], [7.617, 9.802, 20.505], [6.364, 9.802, 22.089], [9.027, 4.552, 20.989], [7.659, 8.051, 22.462], [4.693, 4.55, 17.197], [-0.032, 8.049, 22.515], [2.088, 6.312, 18.353], [-0.451, 8.051, 17.075], [5.919, 9.756, 16.767], [0.716, 6.395, 16.612], [0.995, 4.612, 18.546], [6.228, 1.038, 18.587], [7.616, 6.302, 20.506], [-0.357, 6.301, 20.695], [5.217, 4.551, 22.513], [6.704, 2.632, 14.057], [9.796, 4.407, 15.037], [3.78, 4.551, 20.984], [5.215, 1.051, 22.515], [2.362, 2.797, 20.502], [2.408, 1.053, 22.464], [3.501, 4.579, 18.864], [7.613, 2.805, 20.505], [0.952, 7.999, 18.602], [4.895, 9.802, 20.696], [-0.142, 6.422, 14.104], [6.234, 4.498, 18.559], [3.588, 8.931, 12.753], [9.17, 10.134, 14.895], [3.564, 6.218, 14.18], [7.956, 6.567, 13.578], [4.736, 4.325, 14.997], [5.981, 2.746, 16.679], [2.196, 10.083, 14.873], [5.237, 2.645, 15.02], [4.469, 1.079, 15.036], [7.38, 4.85, 15.067], [0.773, 2.824, 16.821], [9.962, 8.572, 14.953], [0.049, 2.767, 13.392], [8.679, 6.3, 16.82], [5.673, 9.534, 13.988]]}, "run_times": ["melt and quench of 2 cells with the learned potential PET-MAD, 64 runs (161 atoms): 2,512 to 5,317 s each on 4 vCPUs (AMD EPYC, Intel Xeon).", "r²SCAN relaxation, 128 runs (161 atoms): 124 to 1,238 s each on 16 vCPUs (AMD EPYC, Intel Xeon).", "HSE06 single point, 4 runs (161 atoms): 548 to 778 s each on 16 vCPUs (AMD EPYC, Intel Xeon)."]}